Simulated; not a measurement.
{"formula": "LaYO3", "space_group": "Pnma", "property": "point defect", "of": {"defect": "interstitial H"}, "method": {"name": "r²SCAN supercell at one k-point, searched from several starting structures in PBEsol, corrected for its size, and set against HSE06's band edges, with the energies of the states that are stable or nearly so from a larger supercell of 200 atoms", "program": "VASP 6.6.1, with our DFT code for the band edges and the permittivity, and pydefect 0.10.1 for the correction", "known_error": "Hydrogen's levels were 0.07 eV from measured ones on average in eight semiconductors, though in wide gaps it came out deep where a shallow state is also seen; formation energies were 0.5 eV off for Schottky and Frenkel pairs, nearly all in halides, and a like calculation of neutral oxygen vacancies was 0.8 eV off; those tests had no larger supercell."}, "notes": ["Charges from +1 to −3 were calculated, in a supercell of 80 atoms whose images lie 11.8 Å apart. There, at one mean-value k-point, away from Γ, VASP relaxed 34 defect structures with PBEsol, and then, with r²SCAN, the best at each charge that the defect held. A relaxation stops, often at its first step in the second functional, once it is predicted to gain under 4 meV more in the first or 8 meV in the second, and that gain is counted. One that runs out of steps may have up to 50 meV left. The size correction (after Kumagai and Oba) uses a static permittivity of 29 to 58 by axis.", "A charge more negative than −1 would be unusual for this defect, and isn't counted. Its last electrons may be trapped on the host's atoms beside it. Whether a charge more negative than −1 is stable isn't known, since that turns on an energy that this method can't give.", "The remaining notes are on the crystal's structure and ground state.", "The gap in r²SCAN is typically 20 to 30% too narrow, by our tests."], "caution": "Some of these results are doubtful; see the notes after them.", "values": {"host_band_gap_eV": 6.31, "stable_charges": [1, -1], "further_charges_may_be_stable": true, "transition_levels": [{"charges": "+1/-1", "above_valence_band_eV": 3.68, "below_conduction_band_eV": 2.63}], "formation_energy_with_fermi_level_at_valence_band_top_eV": {"+1": -1.97, "-1": 5.39}, "formation_energy_with_fermi_level_in_mid_gap_eV": 1.19, "growth_for_these_energies": {"favours_the_defect": "most", "chemical_potentials_from_elements_at_0_K_eV": {"H": -0.71}, "in_equilibrium_with": ["H₂ gas at 1000 K and 1 bar"]}}, "structure": {"cell": {"a": 6.089, "b": 8.526, "c": 5.884}, "sites": [["La", "4c", 0.049, 0.25, 0.4843], ["Y", "4a", 0, 0, 0], ["O", "4c", 0.4405, 0.25, 0.6296], ["O", "8d", 0.1937, 0.569, 0.692]], "relaxed_in": "r²SCAN", "starting_structure": "a calculated one from the Materials Project"}, "ground_state": {"method": "r²SCAN", "program": "our DFT code", "energy_above_hull_meV_per_atom": 16, "magnetic_order": "none"}, "notes_on_the_results": {"notes": ["Aligned by the mean electrostatic potential, HSE06's valence-band top lies 0.73 eV below r²SCAN's, and its conduction-band bottom 0.56 eV above r²SCAN's, whose gap is 5.02 eV with the supercell's settings. Unless it is said below, a deep level stays put while those edges move, so its depth changes by that edge's shift.", "With r²SCAN, VASP also relaxed the states that are stable or nearly so in a larger supercell, of 200 atoms whose images lie 15.8 Å apart, and corrected them likewise. That changed their energies by −0.01 eV at +1, +0.07 eV at 0, +0.08 eV at −1, +0.08 eV at −2 and +0.10 eV at −3. The results include those changes, while the structures, the relaxation that follows a capture and any other state's energy are the first cell's. Counting from the valence-band top, the first cell alone gave (+1/−1) at 3.63 eV; (−1/−2) at 5.49 eV; (−2/−3) at 5.70 eV. Not all of that is settled.", "The level (+1/−1) takes more than one electron at once (negative U), and there the charge 0 lies 1.50 eV higher.", "At a charge of +1, it has 1 O at 0.99 Å. At a charge of −1, it has 2 Y at 2.30 to 2.34 Å, 4 O at 2.39 to 2.78 Å and 2 La at 2.41 to 2.55 Å. At a charge of −2, with one unpaired electron and 59% of the atoms' spin on one La and one Y, it has 2 Y at 2.18 to 2.21 Å, 3 O at 2.34 to 2.53 Å and 2 La at 2.43 to 2.56 Å, and one O atom has moved 1.0 Å away from it. At a charge of −3, it has 2 Y at 2.15 Å, 3 O at 2.35 to 2.59 Å and 2 La at 2.49 to 2.53 Å, and one O atom has moved 1.1 Å away from it.", "The following capture's numbers are only for information, and aren't settled, since the energy of one of its two charges isn't. At a charge of −2 the defect can capture a hole from the valence-band top, which frees 5.48 eV. The atoms then move, by 10.1 amu^½ Å in mass-weighted distance, and give 1.09 eV to phonons, so the emission peaks at 4.40 eV. Of that relaxation, 0.37 eV is the correction for the cell's size, mostly for the ions' polarisation beyond it. The motion and its forces are only those within the cell. By the forces that set off that motion, the phonons' mean energy is 52 meV, and so the Huang–Rhys factor is 21. That makes the band 0.56 eV wide at half its height in the cold, and 0.64 eV at 300 K. The two states' parabolas cross 4.4 eV up, which is the classical barrier to capture without light. Any error in HSE06's gap passes into these energies.", "At a charge of −3 at least one starting structure didn't settle, or rearranged the whole cell, and is left out. The spin isn't settled, since in the first supercell, with two unpaired electrons the charge of −3 lies only about 0.09 eV higher than with none. Much of the conduction-band bottom lies on La, whose 4f levels r²SCAN misplaces, so the defect's levels are less sure than usual.", "These numbers aren't settled, and are only for information. With the Fermi level at the valence-band top, the formation energy came out at 10.87 eV at a charge of −2 and 16.60 eV at −3. Counted from the valence-band top, the runs put the level (−1/−2) at 5.49 eV and the level (−2/−3) at 5.73 eV.", "With the Fermi level at the valence-band top, the formation energy is 3.21 eV at a charge of 0. By these runs that charge is never stable.", "H₂ is taken as no richer than at 1000 K and 1 bar, and all else is at 0 K. Steam and hydrogen's other gaseous compounds are counted only as solids at 0 K, so in a crystal that hydrogen reduces easily the true formation energy is higher. With the Fermi level less than 1.97 eV above the valence-band top, or less than 0.92 eV below the conduction-band bottom, its energy is below zero, so it would form until it had pushed the Fermi level back.", "Each charge's spin was chosen at a k-point that splits degenerate levels, and in PBEsol unless another came close there, so a higher one may be the true one. Only its likeliest places were calculated, so a lower one may have been missed. Only the nearest neighbours are listed, so longer bonds may be left out. HSE06 often makes so wide a gap too narrow, by a few tenths of an eV or, in the widest, by over 2 eV, so levels may lie further from one edge or both than is given, and one just inside the true gap may be missed. The edges' error also passes into the formation energies of charged states, and of those with a shallow or localised carrier."]}, "run_times": {"this_property": ["Our DFT code, r²SCAN single point (20 atoms, 36 k-points): 6 s on 4 vCPUs (AMD EPYC 9R45).", "Our DFT code, HSE06 single point with band energies (20 atoms, 24 k-points, bands at 8 k-points): 1.9 min on 16 vCPUs (AMD EPYC).", "Our DFT code, r²SCAN single point with band energies (20 atoms, 64 k-points, bands at 4 k-points): 11 s on 4 vCPUs (AMD EPYC).", "Our DFT code, r²SCAN DFPT Γ-point phonons, permittivity and Born charges with their ground state (20 atoms, 36 k-points, further k-points of its own for the field's response): 5 s on one H100 GPU.", "pydefect, finite-size charge corrections, 42 runs: 1 to 3 s each on 4 vCPUs, summing to 96 s.", "Its runs, timed or not, include those on the perfect crystal, and any on an element, but not those behind its hull of competing phases."]}}